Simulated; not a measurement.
{"material": "amorphous Sn₇₉Zn₂₁ oxide", "family": "amorphous oxide semiconductors", "design": {"base": "Sn", "second": "Zn", "second_percent": 21, "third": null, "third_percent": 0, "fourth": null, "fourth_percent": 0}, "nominal_atomic_percent": {"O": 64.16, "Sn": 28.32, "Zn": 7.53}, "method": "One cell of this glass, which learned potentials quenched from the melt and DFT then relaxed. One cell's values scatter about the glass's. Springs kept the hot anions from pairing. So fast a quench leaves more disorder than a real glass has, and the composition may really crystallise or unmix. VASP then calculated the cells in r²SCAN+rVV10 at one k-point, without spin. A cell counts as relaxed if no force is over 0.15 eV/Å. A learned potential proposes how the ions follow a strain or a field, and directions in which it slides are pinned. That can leave one cell's modulus a fifth too high. The moduli are Voigt's averages, an upper bound. Neighbours are counted within 1.32 times the cation's usual distance to its three nearest anions, and their means are over the cations. The mean bond length averages each kind of bond's median. The formation energy is from the elements' crystals and molecules, whose runs had their own cutoff and k-meshes, with no correction. The electrons' responses are plain r²SCAN's. The spectrum is of independent electrons on a finer mesh, with the empty bands raised by HSE06's shift. Tauc's line is fitted where α is 30,000 to 200,000 per cm, and no gap is given where it ends well below the cells' lowest transitions. The index is at 633 nm, from ε∞ in a finite field, with that spectrum's dispersion.", "check_against_measurements": {"summary": "Against measurements on dense films and bulk glasses of oxides and oxynitrides, this method's mean error, and its root-mean-square error in a change, were: density 1% low and 5% (45 cases); Young's modulus 18% low and 21% (29 cases); index 1% high and 3% (34 cases); dielectric constant κ 3% low and 37% (76 cases); Tauc gap 13% low and 23% (31 cases, and 1 with no value). Over amorphous materials of all sorts, they were 1% high and 2% for 50 bond lengths, and 1% high and 13% for 53 coordination numbers. No formation energy or thermal conductivity was compared.", "properties": {"density": {"bar": "met", "least_change_taken_as_resolved": "12%"}, "Young's modulus": {"bar": "missed, with an error in a change of 21% (23% among films), against a bar of 11% and 64% for predicting no change", "least_change_taken_as_resolved": "26%"}, "refractive index": {"bar": "missed, with an error in a change of 4.1% among films, against a bar of 3.5% and 19% for predicting no change", "least_change_taken_as_resolved": "7%"}, "dielectric constant κ": {"bar": "missed, with an error in a change of 37% (45% among films), against a bar of 15% and 90% for predicting no change", "least_change_taken_as_resolved": "57%"}, "mean bond length": {"bar": "missed, with an error in a change of 2.7% among films, against a bar of 2% and 22% for predicting no change", "least_change_taken_as_resolved": "4%"}, "mean coordination number": {"bar": "missed, with an error in a change of 13% (15% among films), against a bar of 10% and 69% for predicting no change", "least_change_taken_as_resolved": "17%"}}}, "atoms_in_the_cell": {"O": 64, "Sn": 28, "Zn": 8}, "density_g_per_cm3": 6.433, "youngs_modulus_gpa": 121.306, "mean_coordination": 5.611, "mean_bond_length_angstrom": 2.068, "formation_energy_ev_per_atom": -1.699, "bulk_modulus_gpa": 125.133, "shear_modulus_gpa": 45.317, "failures": [], "structure_from_the_learned_potential": {"cubic_cell_side_angstrom": 10.811, "positions_angstrom": {"O": [[1.731, 3.626, 6.506], [8.146, 5.767, 8.35], [8.559, 10.186, 4.356], [10.122, 4.653, 1.554], [10.334, 5.752, 9.97], [9.361, 3.821, 6.81], [4.21, 7.623, 3.636], [1.674, 7.397, 4.961], [1.458, 0.172, 0.036], [7.535, 5.433, 1.456], [6.23, 7.57, 6.652], [6.503, 8.953, 8.878], [3.705, 7.821, 9.435], [1.224, 8.186, 0.215], [7.673, 3.603, 9.926], [10.617, 1.025, 8.177], [6.527, 4.713, 6.371], [1.457, 9.283, 8.351], [8.374, 2.691, 2.222], [7.516, 7.45, 3.443], [4.724, 6.177, 1.187], [2.065, 5.491, 9.643], [5.471, 2.889, 7.998], [8.145, 7.675, 10.206], [3.964, 3.892, 10.211], [4.1, 10.259, 8.55], [3.755, 5.059, 7.525], [6.951, 0.392, 1.277], [5.748, 6.032, 9.458], [7.236, 0.734, 9.557], [5.631, 5.239, 3.835], [0.562, 6.035, 6.828], [8.523, 9.676, 7.332], [6.287, 8.845, 1.078], [8.192, 4.841, 4.121], [1.579, 9.36, 3.205], [3.52, 7.888, 6.531], [3.633, 1.078, 2.288], [0.068, 9.519, 5.843], [5.742, 10.312, 3.414], [9.768, 1.984, 0.203], [3.411, 3.766, 2.658], [10.007, 7.255, 1.373], [8.623, 7.054, 6.002], [3.946, 2.452, 5.24], [10.388, 7.06, 3.767], [0.431, 3.466, 8.74], [1.466, 2.932, 0.726], [4.66, 1.129, 10.631], [6.003, 0.48, 6.609], [3.552, 10.579, 5.165], [0.506, 3.55, 3.678], [2.533, 1.859, 8.918], [8.912, 9.582, 1.476], [9.256, 1.467, 5.696], [6.563, 2.441, 4.451], [0.164, 0.843, 2.69], [9.735, 9.75, 9.849], [10.026, 7.788, 8.102], [5.859, 2.968, 1.358], [1.064, 1.419, 5.347], [2.0, 6.105, 1.971], [3.432, 9.463, 0.968], [3.128, 5.04, 4.806]], "Sn": [[10.484, 2.718, 2.042], [3.899, 5.968, 10.225], [2.216, 3.113, 4.503], [3.781, 2.675, 0.98], [3.798, 5.787, 2.954], [3.054, 8.811, 4.656], [0.695, 1.747, 9.914], [7.53, 9.421, 2.832], [2.519, 3.767, 8.544], [6.787, 3.817, 2.892], [4.999, 10.559, 1.401], [5.14, 0.912, 4.809], [10.541, 7.497, 5.721], [2.477, 6.116, 6.36], [5.371, 0.996, 8.658], [0.012, 2.497, 6.793], [7.934, 7.757, 7.921], [4.836, 8.478, 7.901], [2.52, 9.477, 9.98], [9.032, 6.073, 2.68], [10.223, 7.75, 10.213], [7.62, 2.053, 0.381], [6.605, 4.516, 8.466], [0.927, 7.738, 2.248], [7.782, 9.72, 10.575], [10.418, 0.238, 4.507], [6.927, 6.343, 5.1], [10.44, 9.864, 7.919]], "Zn": [[8.808, 4.92, 10.758], [6.509, 6.899, 0.534], [1.904, 0.055, 1.93], [8.056, 3.229, 5.558], [0.985, 5.027, 0.451], [7.838, 0.112, 6.124], [10.073, 5.164, 8.09], [4.794, 3.951, 6.037]]}}, "structure_relaxed_by_dft": {"cubic_cell_side_angstrom": 10.793, "positions_angstrom": {"O": [[1.736, 3.606, 6.494], [8.14, 5.763, 8.333], [8.569, 10.157, 4.336], [10.112, 4.658, 1.563], [10.325, 5.744, 9.96], [9.341, 3.799, 6.808], [4.185, 7.627, 3.623], [1.667, 7.385, 4.97], [1.461, 0.176, 0.041], [7.515, 5.424, 1.451], [6.213, 7.566, 6.627], [6.493, 8.948, 8.863], [3.709, 7.814, 9.437], [1.228, 8.172, 0.215], [7.656, 3.59, 9.905], [10.604, 1.02, 8.151], [6.517, 4.712, 6.356], [1.465, 9.269, 8.339], [8.363, 2.694, 2.226], [7.507, 7.45, 3.429], [4.704, 6.168, 1.182], [2.063, 5.486, 9.603], [5.455, 2.886, 7.989], [8.137, 7.658, 10.176], [3.952, 3.877, 10.192], [4.084, 10.24, 8.529], [3.758, 5.046, 7.515], [6.918, 0.416, 1.329], [5.735, 6.025, 9.427], [7.209, 0.732, 9.56], [5.616, 5.246, 3.816], [0.558, 5.991, 6.811], [8.506, 9.663, 7.32], [6.27, 8.839, 1.052], [8.175, 4.837, 4.117], [1.531, 9.364, 3.229], [3.524, 7.857, 6.527], [3.64, 1.078, 2.319], [0.072, 9.494, 5.833], [5.725, 10.258, 3.437], [9.744, 1.975, 0.202], [3.39, 3.763, 2.649], [9.967, 7.275, 1.374], [8.601, 7.04, 5.982], [3.947, 2.446, 5.221], [10.377, 7.032, 3.769], [0.438, 3.45, 8.734], [1.463, 2.927, 0.725], [4.637, 1.11, 10.624], [5.998, 0.482, 6.6], [3.542, 10.565, 5.182], [0.486, 3.537, 3.7], [2.543, 1.836, 8.894], [8.898, 9.607, 1.449], [9.261, 1.462, 5.655], [6.556, 2.426, 4.431], [0.168, 0.857, 2.673], [9.729, 9.739, 9.824], [10.025, 7.77, 8.07], [5.844, 2.976, 1.346], [1.091, 1.392, 5.335], [1.987, 6.101, 1.973], [3.413, 9.443, 0.998], [3.118, 5.034, 4.795]], "Sn": [[10.465, 2.726, 2.04], [3.892, 5.951, 10.201], [2.218, 3.107, 4.489], [3.774, 2.668, 0.985], [3.784, 5.786, 2.949], [3.037, 8.802, 4.669], [0.686, 1.735, 9.895], [7.525, 9.419, 2.814], [2.52, 3.748, 8.529], [6.77, 3.819, 2.886], [4.985, 10.534, 1.42], [5.134, 0.904, 4.799], [10.52, 7.47, 5.725], [2.473, 6.094, 6.355], [5.343, 0.997, 8.648], [0.017, 2.483, 6.766], [7.922, 7.746, 7.894], [4.829, 8.461, 7.896], [2.526, 9.466, 9.97], [9.014, 6.067, 2.673], [10.212, 7.739, 10.19], [7.609, 2.047, 0.393], [6.605, 4.51, 8.441], [0.917, 7.736, 2.244], [7.77, 9.7, 10.534], [10.433, 0.217, 4.485], [6.905, 6.339, 5.083], [10.432, 9.846, 7.895]], "Zn": [[8.785, 4.921, 10.728], [6.494, 6.89, 0.531], [1.904, 0.062, 1.939], [8.054, 3.219, 5.534], [0.99, 5.022, 0.442], [7.836, 0.12, 6.098], [10.061, 5.144, 8.086], [4.79, 3.929, 6.046]]}}, "run_times": ["melt and quench on the learned potential PET-MAD-S 1.6, 6 runs (98 to 100 atoms): 2,431 to 4,675 s each on 16 vCPUs (AMD EPYC, Intel Xeon).", "r²SCAN+rVV10 relaxation in VASP, 6 runs (98 to 100 atoms): 549 to 1,355 s each on 16 vCPUs (AMD EPYC, Intel Xeon).", "r²SCAN response to a field in VASP, 4 runs (98 to 100 atoms): 1,495 to 3,970 s each on 16 vCPUs (AMD EPYC, Intel Xeon).", "r²SCAN+rVV10 force constants in VASP, 4 runs (98 to 100 atoms): 1,348 to 1,829 s each on 16 vCPUs (AMD EPYC, Intel Xeon).", "r²SCAN+rVV10 elastic constants in VASP, 6 runs (98 to 100 atoms): 2,030 to 3,271 s each on 16 vCPUs (AMD EPYC, Intel Xeon).", "HSE06 levels in VASP, 4 runs (98 to 100 atoms): 194 to 373 s each on 16 vCPUs (AMD EPYC).", "r²SCAN optical spectrum in VASP, 4 runs (98 to 100 atoms): 1,390 to 2,296 s each on 16 vCPUs (AMD EPYC)."]}